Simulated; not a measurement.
{"material": "amorphous Ta₀.₉La₀.₁O₁.₄₆N₀.₆₃ on GaN", "family": "amorphous insulators on GaN and silicon carbide", "design": {"channel": "GaN", "host": "Ta", "guest": "La", "share": 0.1, "nitrogen": 0.3}, "what": "one periodic stack of amorphous Ta₀.₉La₀.₁O₁.₄₆N₀.₆₃ and GaN(0001), with two interfaces", "formula": "Ga120La3Ta31H18N144O55", "method": "Quenched from the melt with the learned potential PET-MAD, and partly relaxed in r²SCAN with the channel's inner planes held. The barriers use this stack's line-up, HSE06 edges for the channel, and dielectric-dependent PBE0 edges for the vibrating glass. The channel is two mirrored halves, whose backs are capped with hydrogen and face each other across a gap.", "check_against_measurements": {"summary": "Barriers for holes were compared with 18 photoemission values from three groups, mostly of simple oxides on GaN. A change of insulator within one group's values was 0.63 eV off, against 1.03 eV for predicting no change, but among the metal oxides alone it was hardly better than predicting no change. Barriers for electrons failed the same check (1.6 eV off, no better than no change), and oxynitrides, the interface's own dipole and the other properties are unchecked.", "properties": {"barrier for holes": {"bar": "missed, with an error in a change of 0.63 eV, where 0.5 was allowed and predicting no change gives 1.03", "least_change_taken_as_resolved": "0.65 eV"}}, "failed": {"barrier for electrons": "an error in a change of 1.63 eV, against a bar of 0.50 and 1.60 for predicting no change"}}, "known_limit": "Against 12 measured cases on GaN and SiC, ten of this method's conduction edges were within about 0.8 eV, as often high as low. MgO's was about 3 eV too low, and that of an oxide of Al and Ti 1.5 eV too high. So a change in the barrier for electrons between insulators was no better than predicting none.", "caveats": ["By our own rule, a cell is partly crystallised if its cations' strongest Bragg peak is over half a perfect crystal's. Glassy ones have 0.15 to 0.4 of it, and some lie between.", "The hybrid's gaps of these glasses can miss those of real films by about 2 eV either way. Silica's is 9.9 eV against a measured 8.9 (Afanas'ev and Stesmans, 2000), and MgO's barriers on GaN are 2.3 eV for holes and 0.1 for electrons, against a measured 1.2 and 2.8 (Supardan and colleagues, 2019)."], "against_photoemission": "This very pair wasn't compared. In the check's Ta₂O₅ on GaN, the insulator's conduction edge over the channel's valence edge is 0.78 eV above one group's measured value, and the barrier for holes is 0.44 eV above one group's measured value. Nitrogen moves the valence edge, and this design may miss by another amount.", "quench_ps": 13.8, "partly_crystallised": false, "strongest_bragg_peak_of_the_cations": 0.207, "barriers_ev": {"electrons": 0.877, "holes": -0.058}, "r2scan_gap_at_one_k_point_ev": 1.51, "largest_force_left_ev_angstrom": 0.068, "structure_from_learned_potential": {"lattice_angstrom": [[9.567, 5.524, 0.0], [-9.567, 5.524, 0.0], [0.0, 0.0, 46.535]], "sites_fractional": [["Ga", 0.0014, 0.5045, 0.6015], ["Ga", 0.165, 0.8397, 0.6023], ["Ga", 0.9989, 0.0058, 0.6041], ["Ga", 0.1665, 0.3341, 0.601], ["Ga", 0.3316, 0.6695, 0.6026], ["Ga", 0.3299, 0.1689, 0.6045], ["Ga", 0.5037, 0.5033, 0.6025], ["Ga", 0.6665, 0.8365, 0.5955], ["Ga", 0.5005, 0.0094, 0.6031], ["Ga", 0.6655, 0.3367, 0.6029], ["Ga", 0.8359, 0.67, 0.6028], ["Ga", 0.8368, 0.1748, 0.6027], ["N", 0.169, 0.6739, 0.5889], ["N", 0.3322, 0.0033, 0.5889], ["N", 0.1657, 0.1681, 0.5884], ["N", 0.336, 0.5043, 0.5889], ["N", 0.4993, 0.839, 0.59], ["N", 0.4975, 0.3343, 0.5891], ["N", 0.6691, 0.6705, 0.5885], ["N", 0.8324, 0.0047, 0.589], ["N", 0.6698, 0.1725, 0.5892], ["N", 0.8323, 0.5014, 0.5887], ["N", 0.9973, 0.8386, 0.5889], ["N", 0.0031, 0.3397, 0.5882], ["Ga", 0.1668, 0.6678, 0.547], ["Ga", 0.3327, 0.0007, 0.5473], ["Ga", 0.1673, 0.1666, 0.5471], ["Ga", 0.3337, 0.5002, 0.547], ["Ga", 0.498, 0.8341, 0.5465], ["Ga", 0.4991, 0.3325, 0.5473], ["Ga", 0.6671, 0.6653, 0.5461], ["Ga", 0.8358, 0.0025, 0.5464], ["Ga", 0.6674, 0.1679, 0.5473], ["Ga", 0.8329, 0.4996, 0.547], ["Ga", 0.9997, 0.8342, 0.5472], ["Ga", 0.0007, 0.3344, 0.5466], ["N", 0.0, 0.5, 0.5334], ["N", 0.1667, 0.8333, 0.5334], ["N", 0.0, 0.0, 0.5334], ["N", 0.1667, 0.3333, 0.5334], ["N", 0.3333, 0.6667, 0.5334], ["N", 0.3333, 0.1667, 0.5334], ["N", 0.5, 0.5, 0.5334], ["N", 0.6667, 0.8333, 0.5334], ["N", 0.5, 0.0, 0.5334], ["N", 0.6667, 0.3333, 0.5334], ["N", 0.8333, 0.6667, 0.5334], ["N", 0.8333, 0.1667, 0.5334], ["Ga", 0.0, 0.5, 0.4913], ["Ga", 0.1667, 0.8333, 0.4913], ["Ga", 0.0, 0.0, 0.4913], ["Ga", 0.1667, 0.3333, 0.4913], ["Ga", 0.3333, 0.6667, 0.4913], ["Ga", 0.3333, 0.1667, 0.4913], ["Ga", 0.5, 0.5, 0.4913], ["Ga", 0.6667, 0.8333, 0.4913], ["Ga", 0.5, 0.0, 0.4913], ["Ga", 0.6667, 0.3333, 0.4913], ["Ga", 0.8333, 0.6667, 0.4913], ["Ga", 0.8333, 0.1667, 0.4913], ["N", 0.1667, 0.6667, 0.4776], ["N", 0.3333, 1.0, 0.4776], ["N", 0.1667, 0.1667, 0.4776], ["N", 0.3333, 0.5, 0.4776], ["N", 0.5, 0.8333, 0.4776], ["N", 0.5, 0.3333, 0.4776], ["N", 0.6667, 0.6667, 0.4776], ["N", 0.8333, 1.0, 0.4776], ["N", 0.6667, 0.1667, 0.4776], ["N", 0.8333, 0.5, 0.4776], ["N", 0.0, 0.8333, 0.4776], ["N", 1.0, 0.3333, 0.4776], ["Ga", 0.1667, 0.6667, 0.4355], ["Ga", 0.3333, 1.0, 0.4355], ["Ga", 0.1667, 0.1667, 0.4355], ["Ga", 0.3333, 0.5, 0.4355], ["Ga", 0.5, 0.8333, 0.4355], ["Ga", 0.5, 0.3333, 0.4355], ["Ga", 0.6667, 0.6667, 0.4355], ["Ga", 0.8333, 1.0, 0.4355], ["Ga", 0.6667, 0.1667, 0.4355], ["Ga", 0.8333, 0.5, 0.4355], ["Ga", 0.0, 0.8333, 0.4355], ["Ga", 1.0, 0.3333, 0.4355], ["N", 0.0, 0.5, 0.4217], ["N", 0.1667, 0.8333, 0.4217], ["N", 0.0, 0.0, 0.4217], ["N", 0.1667, 0.3333, 0.4217], ["N", 0.3333, 0.6667, 0.4217], ["N", 0.3333, 0.1667, 0.4217], ["N", 0.5, 0.5, 0.4217], ["N", 0.6667, 0.8333, 0.4217], ["N", 0.5, 0.0, 0.4217], ["N", 0.6667, 0.3333, 0.4217], ["N", 0.8333, 0.6667, 0.4217], ["N", 0.8333, 0.1667, 0.4217], ["Ga", 0.0, 0.5, 0.3797], ["Ga", 0.1667, 0.8333, 0.3797], ["Ga", 0.0, 0.0, 0.3797], ["Ga", 0.1667, 0.3333, 0.3797], ["Ga", 0.3333, 0.6667, 0.3797], ["Ga", 0.3333, 0.1667, 0.3797], ["Ga", 0.5, 0.5, 0.3797], ["Ga", 0.6667, 0.8333, 0.3797], ["Ga", 0.5, 0.0, 0.3797], ["Ga", 0.6667, 0.3333, 0.3797], ["Ga", 0.8333, 0.6667, 0.3797], ["Ga", 0.8333, 0.1667, 0.3797], ["N", 0.1667, 0.6667, 0.3659], ["N", 0.3333, 1.0, 0.3659], ["N", 0.1667, 0.1667, 0.3659], ["N", 0.3333, 0.5, 0.3659], ["N", 0.5, 0.8333, 0.3659], ["N", 0.5, 0.3333, 0.3659], ["N", 0.6667, 0.6667, 0.3659], ["N", 0.8333, 1.0, 0.3659], ["N", 0.6667, 0.1667, 0.3659], ["N", 0.8333, 0.5, 0.3659], ["N", 0.0, 0.8333, 0.3659], ["N", 1.0, 0.3333, 0.3659], ["H", 0.3333, 1.0, 0.344], ["H", 0.1667, 0.1667, 0.344], ["H", 0.3333, 0.5, 0.344], ["H", 0.5, 0.8333, 0.344], ["H", 0.6667, 0.6667, 0.344], ["H", 0.6667, 0.1667, 0.344], ["H", 0.8333, 0.5, 0.344], ["H", 0.0, 0.8333, 0.344], ["H", 1.0, 0.3333, 0.344], ["Ga", 0.997, 0.4985, 0.0006], ["Ga", 0.1633, 0.8344, 0.9991], ["Ga", 0.9943, 0.9977, 0.9976], ["Ga", 0.1616, 0.3282, 0.9994], ["Ga", 0.3259, 0.6599, 0.0039], ["Ga", 0.3326, 0.1683, 0.9975], ["Ga", 0.4987, 0.4986, 0.9998], ["Ga", 0.6644, 0.8325, 0.9991], ["Ga", 0.4941, 0.0015, 0.0017], ["Ga", 0.6621, 0.3323, 0.9995], ["Ga", 0.8313, 0.6622, 0.003], ["Ga", 0.8279, 0.1644, 0.9999], ["N", 0.161, 0.6671, 0.0138], ["N", 0.3275, 0.0002, 0.0134], ["N", 0.1617, 0.1616, 0.0127], ["N", 0.3296, 0.4942, 0.0141], ["N", 0.497, 0.8327, 0.0138], ["N", 0.4976, 0.3322, 0.0141], ["N", 0.6642, 0.6673, 0.0135], ["N", 0.8291, 0.9985, 0.0129], ["N", 0.6619, 0.1656, 0.0138], ["N", 0.8304, 0.4954, 0.0149], ["N", 0.9972, 0.8331, 0.0138], ["N", 0.9976, 0.331, 0.0135], ["Ga", 0.165, 0.6671, 0.056], ["Ga", 0.3321, 0.0005, 0.0555], ["Ga", 0.1662, 0.1656, 0.0548], ["Ga", 0.333, 0.498, 0.0561], ["Ga", 0.5007, 0.834, 0.056], ["Ga", 0.4997, 0.3327, 0.0555], ["Ga", 0.6659, 0.6668, 0.0558], ["Ga", 0.8334, 0.9998, 0.0552], ["Ga", 0.6666, 0.1672, 0.0558], ["Ga", 0.8328, 0.4987, 0.0563], ["Ga", 0.0003, 0.8343, 0.0556], ["Ga", 0.0002, 0.3329, 0.0556], ["N", 0.0, 0.5, 0.0696], ["N", 0.1667, 0.8333, 0.0696], ["N", 0.0, 0.0, 0.0696], ["N", 0.1667, 0.3333, 0.0696], ["N", 0.3333, 0.6667, 0.0696], ["N", 0.3333, 0.1667, 0.0696], ["N", 0.5, 0.5, 0.0696], ["N", 0.6667, 0.8333, 0.0696], ["N", 0.5, 0.0, 0.0696], ["N", 0.6667, 0.3333, 0.0696], ["N", 0.8333, 0.6667, 0.0696], ["N", 0.8333, 0.1667, 0.0696], ["Ga", 0.0, 0.5, 0.1116], ["Ga", 0.1667, 0.8333, 0.1116], ["Ga", 0.0, 0.0, 0.1116], ["Ga", 0.1667, 0.3333, 0.1116], ["Ga", 0.3333, 0.6667, 0.1116], ["Ga", 0.3333, 0.1667, 0.1116], ["Ga", 0.5, 0.5, 0.1116], ["Ga", 0.6667, 0.8333, 0.1116], ["Ga", 0.5, 0.0, 0.1116], ["Ga", 0.6667, 0.3333, 0.1116], ["Ga", 0.8333, 0.6667, 0.1116], ["Ga", 0.8333, 0.1667, 0.1116], ["N", 0.1667, 0.6667, 0.1254], ["N", 0.3333, 1.0, 0.1254], ["N", 0.1667, 0.1667, 0.1254], ["N", 0.3333, 0.5, 0.1254], ["N", 0.5, 0.8333, 0.1254], ["N", 0.5, 0.3333, 0.1254], ["N", 0.6667, 0.6667, 0.1254], ["N", 0.8333, 1.0, 0.1254], ["N", 0.6667, 0.1667, 0.1254], ["N", 0.8333, 0.5, 0.1254], ["N", 0.0, 0.8333, 0.1254], ["N", 1.0, 0.3333, 0.1254], ["Ga", 0.1667, 0.6667, 0.1674], ["Ga", 0.3333, 1.0, 0.1674], ["Ga", 0.1667, 0.1667, 0.1674], ["Ga", 0.3333, 0.5, 0.1674], ["Ga", 0.5, 0.8333, 0.1674], ["Ga", 0.5, 0.3333, 0.1674], ["Ga", 0.6667, 0.6667, 0.1674], ["Ga", 0.8333, 1.0, 0.1674], ["Ga", 0.6667, 0.1667, 0.1674], ["Ga", 0.8333, 0.5, 0.1674], ["Ga", 0.0, 0.8333, 0.1674], ["Ga", 1.0, 0.3333, 0.1674], ["N", 0.0, 0.5, 0.1812], ["N", 0.1667, 0.8333, 0.1812], ["N", 0.0, 0.0, 0.1812], ["N", 0.1667, 0.3333, 0.1812], ["N", 0.3333, 0.6667, 0.1812], ["N", 0.3333, 0.1667, 0.1812], ["N", 0.5, 0.5, 0.1812], ["N", 0.6667, 0.8333, 0.1812], ["N", 0.5, 0.0, 0.1812], ["N", 0.6667, 0.3333, 0.1812], ["N", 0.8333, 0.6667, 0.1812], ["N", 0.8333, 0.1667, 0.1812], ["Ga", 0.0, 0.5, 0.2232], ["Ga", 0.1667, 0.8333, 0.2232], ["Ga", 0.0, 0.0, 0.2232], ["Ga", 0.1667, 0.3333, 0.2232], ["Ga", 0.3333, 0.6667, 0.2232], ["Ga", 0.3333, 0.1667, 0.2232], ["Ga", 0.5, 0.5, 0.2232], ["Ga", 0.6667, 0.8333, 0.2232], ["Ga", 0.5, 0.0, 0.2232], ["Ga", 0.6667, 0.3333, 0.2232], ["Ga", 0.8333, 0.6667, 0.2232], ["Ga", 0.8333, 0.1667, 0.2232], ["N", 0.1667, 0.6667, 0.237], ["N", 0.3333, 1.0, 0.237], ["N", 0.1667, 0.1667, 0.237], ["N", 0.3333, 0.5, 0.237], ["N", 0.5, 0.8333, 0.237], ["N", 0.5, 0.3333, 0.237], ["N", 0.6667, 0.6667, 0.237], ["N", 0.8333, 1.0, 0.237], ["N", 0.6667, 0.1667, 0.237], ["N", 0.8333, 0.5, 0.237], ["N", 0.0, 0.8333, 0.237], ["N", 1.0, 0.3333, 0.237], ["H", 0.3333, 1.0, 0.2589], ["H", 0.1667, 0.1667, 0.2589], ["H", 0.3333, 0.5, 0.2589], ["H", 0.5, 0.8333, 0.2589], ["H", 0.6667, 0.6667, 0.2589], ["H", 0.6667, 0.1667, 0.2589], ["H", 0.8333, 0.5, 0.2589], ["H", 0.0, 0.8333, 0.2589], ["H", 1.0, 0.3333, 0.2589], ["N", 0.8383, 0.1379, 0.7529], ["O", 0.5679, 0.1539, 0.9063], ["O", 0.8807, 0.1981, 0.6406], ["O", 0.3234, 0.6616, 0.9641], ["O", 0.9875, 0.4799, 0.9607], ["O", 0.6311, 0.4199, 0.784], ["Ta", 0.2162, 0.618, 0.8246], ["N", 0.3488, 0.4955, 0.6982], ["O", 0.9001, 0.6494, 0.7466], ["O", 0.6161, 0.3995, 0.8453], ["O", 0.1449, 0.8412, 0.9583], ["O", 0.8934, 0.9487, 0.7991], ["Ta", 0.6345, 0.3042, 0.8819], ["O", 0.0157, 0.5398, 0.6403], ["O", 0.3006, 0.6729, 0.7314], ["Ta", 0.7053, 0.7449, 0.8842], ["Ta", 0.3188, 0.8443, 0.7169], ["N", 0.1535, 0.3423, 0.7456], ["La", 0.9985, 0.1123, 0.9124], ["Ta", 0.1554, 0.4835, 0.7214], ["O", 0.6394, 0.3421, 0.6426], ["O", 0.2703, 0.4887, 0.85], ["O", 0.3994, 0.7934, 0.9099], ["Ta", 0.8408, 0.3389, 0.9411], ["O", 0.3865, 0.2862, 0.749], ["Ta", 0.0151, 0.6699, 0.6648], ["O", 0.6528, 0.1863, 0.6877], ["Ta", 0.948, 0.5728, 0.7803], ["Ta", 0.3437, 0.5003, 0.6576], ["N", 0.8173, 0.4328, 0.9032], ["N", 0.9674, 0.968, 0.9569], ["O", 0.0156, 0.2597, 0.8631], ["N", 0.4551, 0.5388, 0.7574], ["Ta", 0.2915, 0.3757, 0.7762], ["N", 0.3194, 0.1479, 0.645], ["Ta", 0.9418, 0.3917, 0.8769], ["N", 0.5127, 0.4952, 0.9588], ["O", 0.919, 0.2701, 0.9101], ["Ta", 0.1596, 0.2923, 0.8373], ["N", 0.2811, 0.9089, 0.7503], ["O", 0.2918, 0.5393, 0.7947], ["N", 0.1303, 0.6884, 0.7949], ["Ta", 0.3025, 0.8903, 0.7906], ["O", 0.1288, 0.1487, 0.6917], ["La", 0.3279, 0.0469, 0.9199], ["O", 0.1571, 0.7034, 0.6923], ["Ta", 0.4644, 0.8176, 0.9476], ["O", 0.3316, 0.0036, 0.6904], ["Ta", 0.3314, 0.1389, 0.8305], ["O", 0.5587, 0.408, 0.9059], ["Ta", 0.4797, 0.4654, 0.7193], ["O", 0.5181, 0.9297, 0.7135], ["N", 0.8603, 0.6452, 0.8063], ["O", 0.3374, 0.6533, 0.6423], ["Ta", 0.6725, 0.5381, 0.8179], ["O", 0.8364, 0.6471, 0.9628], ["N", 0.6207, 0.1986, 0.7449], ["Ta", 0.6573, 0.4945, 0.6678], ["O", 0.7649, 0.2783, 0.8582], ["O", 0.5257, 0.7, 0.8765], ["Ta", 0.6648, 0.4998, 0.9397], ["O", 0.172, 0.3208, 0.9591], ["O", 0.0364, 0.5064, 0.8417], ["N", 0.5162, 0.3441, 0.6914], ["N", 0.634, 0.8445, 0.7605], ["N", 0.6845, 0.3533, 0.9587], ["Ta", 0.6826, 0.1034, 0.7191], ["Ta", 0.3279, 0.3399, 0.9392], ["O", 0.4197, 0.1609, 0.865], ["O", 0.4621, 0.975, 0.961], ["O", 0.0643, 0.3776, 0.6874], ["O", 0.8401, 0.0997, 0.6961], ["O", 0.829, 0.645, 0.6419], ["O", 0.1463, 0.1144, 0.8467], ["O", 0.0542, 0.9019, 0.9056], ["Ta", 0.4953, 0.7002, 0.7834], ["O", 0.757, 0.6713, 0.8547], ["La", 0.9688, 0.8712, 0.8361], ["O", 0.8332, 0.9289, 0.8775], ["Ta", 0.5146, 0.2395, 0.7688], ["N", 0.4061, 0.8026, 0.7999], ["O", 0.2387, 0.2133, 0.9075], ["Ta", 0.4768, 0.1564, 0.668], ["N", 0.0862, 0.2878, 0.8006], ["O", 0.1291, 0.8388, 0.6418], ["O", 0.8898, 0.8914, 0.7336], ["O", 0.0007, 0.8331, 0.688], ["Ta", 0.3162, 0.6133, 0.8878], ["Ta", 0.1442, 0.0248, 0.6672], ["O", 0.5866, 0.6512, 0.8116], ["O", 0.3417, 0.4958, 0.9115], ["Ta", 0.9879, 0.1889, 0.6707], ["Ta", 0.8548, 0.7221, 0.7157], ["O", 0.1998, 0.9381, 0.8214], ["O", 0.1859, 0.3417, 0.6411], ["N", 0.0094, 0.4753, 0.745], ["N", 0.519, 0.5235, 0.6435], ["O", 0.1244, 0.536, 0.8944], ["O", 0.2996, 0.7349, 0.8548], ["N", 0.0112, 0.0373, 0.6439], ["N", 0.3453, 0.1921, 0.9574], ["N", 0.338, 0.3025, 0.8119], ["Ta", 0.9747, 0.3113, 0.7697], ["Ta", 0.9776, 0.8201, 0.9412], ["O", 0.8821, 0.3864, 0.7933], ["O", 0.8176, 0.1768, 0.9605], ["O", 0.5072, 0.0456, 0.6412], ["O", 0.7672, 0.6944, 0.9176], ["O", 0.6332, 0.8318, 0.9585], ["Ta", 0.8238, 0.96, 0.7636], ["N", 0.4342, 0.103, 0.7991], ["O", 0.8494, 0.5612, 0.6892], ["N", 0.6583, 0.6207, 0.7048]]}, "structure_after_r2scan": {"lattice_angstrom": [[9.567, 5.524, 0.0], [-9.567, 5.524, 0.0], [0.0, 0.0, 46.535]], "sites_fractional": [["Ga", 0.0019, 0.5017, 0.6017], ["Ga", 0.1662, 0.837, 0.6025], ["Ga", 0.0001, 0.0029, 0.6045], ["Ga", 0.1672, 0.3316, 0.6016], ["Ga", 0.3329, 0.6671, 0.6032], ["Ga", 0.3307, 0.1665, 0.6052], ["Ga", 0.5056, 0.5013, 0.6028], ["Ga", 0.6678, 0.835, 0.5962], ["Ga", 0.5012, 0.0066, 0.6035], ["Ga", 0.6661, 0.334, 0.6033], ["Ga", 0.8368, 0.6676, 0.6034], ["Ga", 0.8379, 0.1723, 0.6033], ["N", 0.17, 0.6712, 0.5891], ["N", 0.3333, 0.0013, 0.5892], ["N", 0.1667, 0.166, 0.5887], ["N", 0.337, 0.502, 0.5892], ["N", 0.5, 0.8365, 0.5901], ["N", 0.4987, 0.332, 0.5893], ["N", 0.6707, 0.6692, 0.5887], ["N", 0.8339, 0.003, 0.5891], ["N", 0.6707, 0.1701, 0.5895], ["N", 0.8329, 0.4992, 0.5889], ["N", 0.9985, 0.8359, 0.5891], ["N", 0.0041, 0.3373, 0.5885], ["Ga", 0.1671, 0.6677, 0.5472], ["Ga", 0.3329, 0.0006, 0.5475], ["Ga", 0.1674, 0.1664, 0.5474], ["Ga", 0.3337, 0.4999, 0.5473], ["Ga", 0.4981, 0.834, 0.5469], ["Ga", 0.4991, 0.3321, 0.5476], ["Ga", 0.6674, 0.6653, 0.5464], ["Ga", 0.8358, 0.0024, 0.5467], ["Ga", 0.6676, 0.1677, 0.5476], ["Ga", 0.8328, 0.4994, 0.5472], ["Ga", 0.9997, 0.8339, 0.5475], ["Ga", 0.0009, 0.3342, 0.5469], ["N", 0.0, 0.5, 0.5334], ["N", 0.1667, 0.8333, 0.5334], ["N", 0.0, 0.0, 0.5334], ["N", 0.1667, 0.3333, 0.5334], ["N", 0.3333, 0.6667, 0.5334], ["N", 0.3333, 0.1667, 0.5334], ["N", 0.5, 0.5, 0.5334], ["N", 0.6667, 0.8333, 0.5334], ["N", 0.5, 0.0, 0.5334], ["N", 0.6667, 0.3333, 0.5334], ["N", 0.8333, 0.6667, 0.5334], ["N", 0.8333, 0.1667, 0.5334], ["Ga", 0.0, 0.5, 0.4913], ["Ga", 0.1667, 0.8333, 0.4913], ["Ga", 0.0, 0.0, 0.4913], ["Ga", 0.1667, 0.3333, 0.4913], ["Ga", 0.3333, 0.6667, 0.4913], ["Ga", 0.3333, 0.1667, 0.4913], ["Ga", 0.5, 0.5, 0.4913], ["Ga", 0.6667, 0.8333, 0.4913], ["Ga", 0.5, 0.0, 0.4913], ["Ga", 0.6667, 0.3333, 0.4913], ["Ga", 0.8333, 0.6667, 0.4913], ["Ga", 0.8333, 0.1667, 0.4913], ["N", 0.1667, 0.6667, 0.4776], ["N", 0.3333, 1.0, 0.4776], ["N", 0.1667, 0.1667, 0.4776], ["N", 0.3333, 0.5, 0.4776], ["N", 0.5, 0.8333, 0.4776], ["N", 0.5, 0.3333, 0.4776], ["N", 0.6667, 0.6667, 0.4776], ["N", 0.8333, 1.0, 0.4776], ["N", 0.6667, 0.1667, 0.4776], ["N", 0.8333, 0.5, 0.4776], ["N", 0.0, 0.8333, 0.4776], ["N", 1.0, 0.3333, 0.4776], ["Ga", 0.1667, 0.6667, 0.4355], ["Ga", 0.3333, 1.0, 0.4355], ["Ga", 0.1667, 0.1667, 0.4355], ["Ga", 0.3333, 0.5, 0.4355], ["Ga", 0.5, 0.8333, 0.4355], ["Ga", 0.5, 0.3333, 0.4355], ["Ga", 0.6667, 0.6667, 0.4355], ["Ga", 0.8333, 1.0, 0.4355], ["Ga", 0.6667, 0.1667, 0.4355], ["Ga", 0.8333, 0.5, 0.4355], ["Ga", 0.0, 0.8333, 0.4355], ["Ga", 1.0, 0.3333, 0.4355], ["N", 0.0, 0.5, 0.4217], ["N", 0.1667, 0.8333, 0.4217], ["N", 0.0, 0.0, 0.4217], ["N", 0.1667, 0.3333, 0.4217], ["N", 0.3333, 0.6667, 0.4217], ["N", 0.3333, 0.1667, 0.4217], ["N", 0.5, 0.5, 0.4217], ["N", 0.6667, 0.8333, 0.4217], ["N", 0.5, 0.0, 0.4217], ["N", 0.6667, 0.3333, 0.4217], ["N", 0.8333, 0.6667, 0.4217], ["N", 0.8333, 0.1667, 0.4217], ["Ga", 0.0, 0.5, 0.3797], ["Ga", 0.1667, 0.8333, 0.3797], ["Ga", 0.0, 0.0, 0.3797], ["Ga", 0.1667, 0.3333, 0.3797], ["Ga", 0.3333, 0.6667, 0.3797], ["Ga", 0.3333, 0.1667, 0.3797], ["Ga", 0.5, 0.5, 0.3797], ["Ga", 0.6667, 0.8333, 0.3797], ["Ga", 0.5, 0.0, 0.3797], ["Ga", 0.6667, 0.3333, 0.3797], ["Ga", 0.8333, 0.6667, 0.3797], ["Ga", 0.8333, 0.1667, 0.3797], ["N", 0.1667, 0.6667, 0.3659], ["N", 0.3333, 1.0, 0.3659], ["N", 0.1667, 0.1667, 0.3659], ["N", 0.3333, 0.5, 0.3659], ["N", 0.5, 0.8333, 0.3659], ["N", 0.5, 0.3333, 0.3659], ["N", 0.6667, 0.6667, 0.3659], ["N", 0.8333, 1.0, 0.3659], ["N", 0.6667, 0.1667, 0.3659], ["N", 0.8333, 0.5, 0.3659], ["N", 0.0, 0.8333, 0.3659], ["N", 1.0, 0.3333, 0.3659], ["H", 0.3333, 1.0, 0.344], ["H", 0.1667, 0.1667, 0.344], ["H", 0.3333, 0.5, 0.344], ["H", 0.5, 0.8333, 0.344], ["H", 0.6667, 0.6667, 0.344], ["H", 0.6667, 0.1667, 0.344], ["H", 0.8333, 0.5, 0.344], ["H", 0.0, 0.8333, 0.344], ["H", 1.0, 0.3333, 0.344], ["Ga", 0.999, 0.4977, 0.0009], ["Ga", 0.1653, 0.834, 0.9993], ["Ga", 0.9966, 0.998, 0.9973], ["Ga", 0.1658, 0.329, 0.9994], ["Ga", 0.3283, 0.6604, 0.0041], ["Ga", 0.3351, 0.1684, 0.9975], ["Ga", 0.5023, 0.4988, 0.9997], ["Ga", 0.6662, 0.8324, 0.999], ["Ga", 0.4959, 0.0004, 0.0016], ["Ga", 0.665, 0.3326, 0.9996], ["Ga", 0.834, 0.6627, 0.0029], ["Ga", 0.83, 0.1647, 0.0004], ["N", 0.1629, 0.6667, 0.0141], ["N", 0.3296, 0.9998, 0.0136], ["N", 0.164, 0.1618, 0.0127], ["N", 0.3331, 0.495, 0.0141], ["N", 0.4993, 0.8327, 0.0141], ["N", 0.5003, 0.3326, 0.0143], ["N", 0.6672, 0.6679, 0.0136], ["N", 0.8312, 0.9983, 0.0129], ["N", 0.6631, 0.1651, 0.014], ["N", 0.8333, 0.4962, 0.0152], ["N", 0.9996, 0.8337, 0.0139], ["N", 0.0009, 0.3307, 0.0137], ["Ga", 0.1651, 0.6672, 0.056], ["Ga", 0.3324, 0.0006, 0.0555], ["Ga", 0.1664, 0.1655, 0.0547], ["Ga", 0.3333, 0.4979, 0.056], ["Ga", 0.5011, 0.8342, 0.056], ["Ga", 0.4999, 0.3328, 0.0555], ["Ga", 0.6662, 0.6669, 0.0557], ["Ga", 0.8336, 0.9996, 0.0551], ["Ga", 0.6663, 0.1671, 0.0558], ["Ga", 0.833, 0.4989, 0.0563], ["Ga", 0.0005, 0.8344, 0.0555], ["Ga", 0.0007, 0.3329, 0.0556], ["N", 0.0, 0.5, 0.0696], ["N", 0.1667, 0.8333, 0.0696], ["N", 0.0, 0.0, 0.0696], ["N", 0.1667, 0.3333, 0.0696], ["N", 0.3333, 0.6667, 0.0696], ["N", 0.3333, 0.1667, 0.0696], ["N", 0.5, 0.5, 0.0696], ["N", 0.6667, 0.8333, 0.0696], ["N", 0.5, 0.0, 0.0696], ["N", 0.6667, 0.3333, 0.0696], ["N", 0.8333, 0.6667, 0.0696], ["N", 0.8333, 0.1667, 0.0696], ["Ga", 0.0, 0.5, 0.1116], ["Ga", 0.1667, 0.8333, 0.1116], ["Ga", 0.0, 0.0, 0.1116], ["Ga", 0.1667, 0.3333, 0.1116], ["Ga", 0.3333, 0.6667, 0.1116], ["Ga", 0.3333, 0.1667, 0.1116], ["Ga", 0.5, 0.5, 0.1116], ["Ga", 0.6667, 0.8333, 0.1116], ["Ga", 0.5, 0.0, 0.1116], ["Ga", 0.6667, 0.3333, 0.1116], ["Ga", 0.8333, 0.6667, 0.1116], ["Ga", 0.8333, 0.1667, 0.1116], ["N", 0.1667, 0.6667, 0.1254], ["N", 0.3333, 1.0, 0.1254], ["N", 0.1667, 0.1667, 0.1254], ["N", 0.3333, 0.5, 0.1254], ["N", 0.5, 0.8333, 0.1254], ["N", 0.5, 0.3333, 0.1254], ["N", 0.6667, 0.6667, 0.1254], ["N", 0.8333, 1.0, 0.1254], ["N", 0.6667, 0.1667, 0.1254], ["N", 0.8333, 0.5, 0.1254], ["N", 0.0, 0.8333, 0.1254], ["N", 1.0, 0.3333, 0.1254], ["Ga", 0.1667, 0.6667, 0.1674], ["Ga", 0.3333, 1.0, 0.1674], ["Ga", 0.1667, 0.1667, 0.1674], ["Ga", 0.3333, 0.5, 0.1674], ["Ga", 0.5, 0.8333, 0.1674], ["Ga", 0.5, 0.3333, 0.1674], ["Ga", 0.6667, 0.6667, 0.1674], ["Ga", 0.8333, 1.0, 0.1674], ["Ga", 0.6667, 0.1667, 0.1674], ["Ga", 0.8333, 0.5, 0.1674], ["Ga", 0.0, 0.8333, 0.1674], ["Ga", 1.0, 0.3333, 0.1674], ["N", 0.0, 0.5, 0.1812], ["N", 0.1667, 0.8333, 0.1812], ["N", 0.0, 0.0, 0.1812], ["N", 0.1667, 0.3333, 0.1812], ["N", 0.3333, 0.6667, 0.1812], ["N", 0.3333, 0.1667, 0.1812], ["N", 0.5, 0.5, 0.1812], ["N", 0.6667, 0.8333, 0.1812], ["N", 0.5, 0.0, 0.1812], ["N", 0.6667, 0.3333, 0.1812], ["N", 0.8333, 0.6667, 0.1812], ["N", 0.8333, 0.1667, 0.1812], ["Ga", 0.0, 0.5, 0.2232], ["Ga", 0.1667, 0.8333, 0.2232], ["Ga", 0.0, 0.0, 0.2232], ["Ga", 0.1667, 0.3333, 0.2232], ["Ga", 0.3333, 0.6667, 0.2232], ["Ga", 0.3333, 0.1667, 0.2232], ["Ga", 0.5, 0.5, 0.2232], ["Ga", 0.6667, 0.8333, 0.2232], ["Ga", 0.5, 0.0, 0.2232], ["Ga", 0.6667, 0.3333, 0.2232], ["Ga", 0.8333, 0.6667, 0.2232], ["Ga", 0.8333, 0.1667, 0.2232], ["N", 0.1667, 0.6667, 0.237], ["N", 0.3333, 1.0, 0.237], ["N", 0.1667, 0.1667, 0.237], ["N", 0.3333, 0.5, 0.237], ["N", 0.5, 0.8333, 0.237], ["N", 0.5, 0.3333, 0.237], ["N", 0.6667, 0.6667, 0.237], ["N", 0.8333, 1.0, 0.237], ["N", 0.6667, 0.1667, 0.237], ["N", 0.8333, 0.5, 0.237], ["N", 0.0, 0.8333, 0.237], ["N", 1.0, 0.3333, 0.237], ["H", 0.3333, 1.0, 0.2589], ["H", 0.1667, 0.1667, 0.2589], ["H", 0.3333, 0.5, 0.2589], ["H", 0.5, 0.8333, 0.2589], ["H", 0.6667, 0.6667, 0.2589], ["H", 0.6667, 0.1667, 0.2589], ["H", 0.8333, 0.5, 0.2589], ["H", 0.0, 0.8333, 0.2589], ["H", 1.0, 0.3333, 0.2589], ["N", 0.8412, 0.136, 0.7531], ["O", 0.5787, 0.1532, 0.9078], ["O", 0.8807, 0.1925, 0.6411], ["O", 0.3249, 0.6625, 0.9646], ["O", 0.9916, 0.4752, 0.9613], ["O", 0.6325, 0.4117, 0.7849], ["Ta", 0.2198, 0.6109, 0.8241], ["N", 0.3471, 0.4906, 0.6983], ["O", 0.8947, 0.6433, 0.7477], ["O", 0.6205, 0.3956, 0.8462], ["O", 0.1474, 0.8392, 0.959], ["O", 0.9045, 0.9495, 0.7975], ["Ta", 0.6409, 0.2995, 0.8822], ["O", 0.016, 0.5314, 0.6406], ["O", 0.3033, 0.6681, 0.7323], ["Ta", 0.7126, 0.7478, 0.884], ["Ta", 0.3186, 0.8364, 0.7172], ["N", 0.1539, 0.3394, 0.7463], ["La", 0.0102, 0.1107, 0.9102], ["Ta", 0.1559, 0.4796, 0.7216], ["O", 0.6399, 0.3348, 0.6431], ["O", 0.2799, 0.4854, 0.8514], ["O", 0.3906, 0.7926, 0.91], ["Ta", 0.8454, 0.3358, 0.9414], ["O", 0.3851, 0.281, 0.7493], ["Ta", 0.0171, 0.663, 0.6648], ["O", 0.652, 0.1815, 0.6888], ["Ta", 0.9508, 0.568, 0.7807], ["Ta", 0.3473, 0.4955, 0.6576], ["N", 0.8241, 0.4323, 0.9034], ["N", 0.9739, 0.9693, 0.9566], ["O", 0.0277, 0.2586, 0.8646], ["N", 0.4574, 0.5327, 0.7572], ["Ta", 0.2933, 0.3693, 0.7764], ["N", 0.3196, 0.1423, 0.6456], ["Ta", 0.949, 0.3872, 0.8774], ["N", 0.5231, 0.4962, 0.959], ["O", 0.9268, 0.2684, 0.9111], ["Ta", 0.1692, 0.2911, 0.8378], ["N", 0.2813, 0.9039, 0.7504], ["O", 0.3023, 0.536, 0.7953], ["N", 0.1323, 0.6848, 0.7961], ["Ta", 0.3065, 0.8856, 0.7906], ["O", 0.1253, 0.1384, 0.6922], ["La", 0.3354, 0.0445, 0.9199], ["O", 0.1554, 0.6906, 0.6928], ["Ta", 0.4646, 0.8142, 0.947], ["O", 0.3295, 0.9967, 0.6905], ["Ta", 0.3353, 0.1327, 0.8314], ["O", 0.5613, 0.402, 0.9065], ["Ta", 0.4779, 0.4596, 0.7192], ["O", 0.5175, 0.9239, 0.7146], ["N", 0.8634, 0.6365, 0.8076], ["O", 0.3407, 0.6491, 0.6427], ["Ta", 0.6745, 0.5332, 0.8184], ["O", 0.843, 0.6495, 0.963], ["N", 0.6192, 0.1886, 0.7461], ["Ta", 0.6584, 0.4864, 0.6683], ["O", 0.7704, 0.2698, 0.8595], ["O", 0.5339, 0.7105, 0.8786], ["Ta", 0.6734, 0.5005, 0.9392], ["O", 0.1872, 0.3262, 0.9595], ["O", 0.0429, 0.4981, 0.8421], ["N", 0.5157, 0.3368, 0.6917], ["N", 0.6424, 0.8439, 0.7604], ["N", 0.6921, 0.3563, 0.9592], ["Ta", 0.682, 0.0975, 0.72], ["Ta", 0.3388, 0.3406, 0.9388], ["O", 0.4253, 0.154, 0.8659], ["O", 0.4621, 0.9696, 0.9614], ["O", 0.0603, 0.365, 0.6885], ["O", 0.836, 0.0863, 0.6963], ["O", 0.8312, 0.6409, 0.6424], ["O", 0.1516, 0.1108, 0.8474], ["O", 0.0662, 0.9042, 0.9058], ["Ta", 0.5023, 0.6976, 0.7825], ["O", 0.7569, 0.6681, 0.8544], ["La", 0.9717, 0.8659, 0.8349], ["O", 0.8448, 0.9296, 0.8765], ["Ta", 0.5135, 0.2337, 0.7694], ["N", 0.4112, 0.7991, 0.7988], ["O", 0.2514, 0.2169, 0.9071], ["Ta", 0.4762, 0.1463, 0.6684], ["N", 0.0914, 0.288, 0.8014], ["O", 0.1316, 0.8322, 0.642], ["O", 0.8932, 0.8865, 0.7322], ["O", 0.0067, 0.8252, 0.6885], ["Ta", 0.3213, 0.6137, 0.8879], ["Ta", 0.1431, 0.0165, 0.6675], ["O", 0.5934, 0.6506, 0.811], ["O", 0.3519, 0.504, 0.9131], ["Ta", 0.9848, 0.1798, 0.6716], ["Ta", 0.8554, 0.7142, 0.7158], ["O", 0.205, 0.9341, 0.822], ["O", 0.1888, 0.3372, 0.6415], ["N", 0.0128, 0.4742, 0.7456], ["N", 0.5227, 0.519, 0.6436], ["O", 0.1292, 0.5352, 0.8949], ["O", 0.3028, 0.7296, 0.8542], ["N", 0.0081, 0.0271, 0.6444], ["N", 0.351, 0.1909, 0.9576], ["N", 0.3409, 0.2971, 0.8123], ["Ta", 0.9779, 0.3077, 0.7702], ["Ta", 0.9833, 0.8208, 0.941], ["O", 0.8842, 0.3822, 0.7936], ["O", 0.8148, 0.1737, 0.9614], ["O", 0.5074, 0.0361, 0.6418], ["O", 0.7768, 0.6967, 0.917], ["O", 0.6325, 0.8276, 0.9588], ["Ta", 0.8328, 0.959, 0.7623], ["N", 0.4374, 0.0974, 0.7998], ["O", 0.8504, 0.5539, 0.6895], ["N", 0.6583, 0.6113, 0.7048]]}, "definitions": "The barrier for holes is the channel's valence edge less the insulator's, and that for electrons is the insulator's conduction edge less the channel's. By our own rule, the glass's valence edge passes over one filled level for every 20 anions, which in oxides usually puts it 0.2 to 0.7 eV under the highest, and with nitrogen can put it further. Its conduction edge passes over up to as many empty levels that are spread over fewer than ten atoms.", "run_times": ["r²SCAN and HSE06 on the channel's crystal (4 atoms): 11 s on 16 vCPUs (Intel Xeon).", "melt, quench and vibrations of the glass with PET-MAD, 6 runs (99 atoms): 2,237 to 3,232 s each on 4 vCPUs (AMD EPYC).", "r²SCAN relaxation of the glass in the DFT code, 6 runs (99 atoms): 227 to 2,453 s each on 16 vCPUs (AMD EPYC, Intel Xeon).", "levels of the glass in the DFT code, once with HSE06 and twice with dielectric-dependent PBE0, 6 runs (99 atoms): 303 to 425 s each on 16 vCPUs (Intel Xeon).", "melt and quench of the insulator on the channel with PET-MAD, 10 runs (281 atoms): 1,267 to 1,944 s each on 16 vCPUs (AMD EPYC).", "r²SCAN relaxation of the stack in the DFT code, 10 runs (371 atoms): 346 to 812 s each on 16 vCPUs (AMD EPYC, Intel Xeon)."]}